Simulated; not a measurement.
{"material": "HfNI on HfNCl", "family": "stacked monolayers of unlike semiconductors", "design": {"first": "HfNCl", "second": "HfNI"}, "what": "The band offsets of one monolayer on another. The barrier for an electron is the second sheet's conduction edge less the first's, and for a hole the first's valence edge less the second's. Where a sheet's two faces are of different elements, the one named last faces the other sheet. A polar sheet's free structure may be given either way up. No sheet's stability was tested. Structures are Cartesian, in Å.", "method": "Each free sheet is relaxed in r²SCAN+rVV10 within its structure type, after a rough relaxation in PBEsol. Its band edges against the vacuum are HSE06's, with r²SCAN's shift by spin–orbit coupling. A slightly strained common cell, relaxed in r²SCAN+rVV10, adds the dipole that joining makes. It stands for a twisted or incommensurate stack, on which the spacing and binding depend. The sheets' mixing of states and screening of each other are left out, as are excitons, and an alloy is one ordered cell. All is in VASP, without spin polarisation.", "check_against_measurements": {"summary": "No barrier for electrons was scored against a measurement in this family. Five between dichalcogenides of Mo, W or Pt were missed by 0.07 eV on average (Baranowski 2017, Li 2021, Catanzaro 2023, Zhao 2024, Zhang 2025). The one that was found for another sheet, from MoS₂ into BN, is converted from two measurements for holes that disagree (Xing 2020, Huberich 2026), and the calculation is 1.3 eV under their mean. The barrier for holes failed its check, mostly through doubtful measurements that it missed by up to 2.8 eV, as from WSe₂ into SnS₂ (Zribi 2019). It was 0.4 to 0.5 eV too small into BN from three dichalcogenides (Ulstrup 2019, Sushko 2020, Magorrian 2022), and 0.4 too large from MoSe₂ into PbI₂ (Xiao 2020). From WS₂ into GaS it is 0.97 eV, against 0.58 for stoichiometric GaS and 0.92 for a sulphur-poor film (Lu 2021). The least change below is a guess from those misses. No binding energy was checked.", "properties": {"barrier for electrons": {"bar": "unchecked", "least_change_taken_as_resolved": "0.6 eV"}}, "failed": {"barrier for holes": "an error in a change of 1.12 eV, against a bar of 0.35 and 1.07 for predicting no change, mostly through three doubtful measurements among nine"}}, "caution": "Some of these results are doubtful; see the notes after them.", "first": {"name": "HfNCl", "formula": "HfNCl", "structure_type": "like β-ZrNCl", "edges_against_the_facing_vacuum_eV": {"r2SCAN": {"valence": -6.909, "conduction": -4.247}, "HSE06": {"valence": -7.413, "conduction": -4.01}, "HSE06_with_spin_orbit_shift": {"valence": -7.421, "conduction": -4.048}}, "edges_in_this_cell's_zone": ["0.06 Å⁻¹ from Γ", "K"], "gap_eV": 3.373, "least_direct_gap_eV": 3.602, "vacuum_rise_from_far_to_facing_side_eV": -0.0, "before_relaxing": {"symbols": ["Cl", "Hf", "N", "N", "Hf", "Cl"], "cell": [[3.62, 0.0, 0.0], [-1.81, 3.135012, 0.0], [0.0, 0.0, 20.081532]], "positions": [[1.81, 1.045004, 7.0], [0.0, 0.0, 8.740766], [-0.0, 2.090008, 9.190766], [0.0, 0.0, 10.890766], [-0.0, 2.090008, 11.340766], [1.81, 1.045004, 13.081532]]}, "relaxed": {"symbols": ["Cl", "Hf", "N", "N", "Hf", "Cl"], "cell": [[3.563949, 0.0, 0.0], [-1.781974, 3.08647, 0.0], [0.0, 0.0, 20.210818]], "positions": [[1.781974, 1.028823, 7.0], [0.0, -0.0, 8.801975], [0.0, 2.057647, 9.250031], [0.0, -0.0, 10.960787], [0.0, 2.057647, 11.408844], [1.781974, 1.028823, 13.210818]]}}, "second": {"name": "HfNI", "formula": "HfNI", "structure_type": "like β-ZrNCl", "edges_against_the_facing_vacuum_eV": {"r2SCAN": {"valence": -5.295, "conduction": -4.023}, "HSE06": {"valence": -5.589, "conduction": -3.805}, "HSE06_with_spin_orbit_shift": {"valence": -5.179, "conduction": -3.813}}, "edges_in_this_cell's_zone": ["Γ", "K"], "gap_eV": 1.367, "least_direct_gap_eV": 2.448, "vacuum_rise_from_far_to_facing_side_eV": 0.0, "before_relaxing": {"symbols": ["I", "Hf", "N", "N", "Hf", "I"], "cell": [[3.62, 0.0, 0.0], [-1.81, 3.135012, 0.0], [0.0, 0.0, 21.151908]], "positions": [[1.81, 1.045004, 7.0], [0.0, 0.0, 9.275954], [-0.0, 2.090008, 9.725954], [0.0, 0.0, 11.425954], [-0.0, 2.090008, 11.875954], [1.81, 1.045004, 14.151908]]}, "relaxed": {"symbols": ["I", "Hf", "N", "N", "Hf", "I"], "cell": [[3.686929, 0.0, 0.0], [-1.843465, 3.192975, 0.0], [0.0, 0.0, 20.91939]], "positions": [[1.843465, 1.064325, 7.0], [0.0, -0.0, 9.194117], [0.0, 2.12865, 9.592948], [0.0, -0.0, 11.326442], [0.0, 2.12865, 11.725273], [1.843465, 1.064325, 13.91939]]}}, "alignment": "type II, with electrons in HfNCl and holes in HfNI, 1.09 eV apart", "barriers_from_first_into_second_eV": {"electron": 0.274, "hole": -2.28}, "stack": {"principal_strains": [[0.0174, 0.0174], [-0.0165, -0.0165]], "spacing_A": 3.594, "rigid_binding_meV_per_A2": 14.24, "rise_of_second_sheet_by_the_dipole_eV": 0.039, "before_relaxing": {"symbols": ["Cl", "Hf", "N", "N", "Hf", "Cl", "Cl", "Hf", "N", "N", "Hf", "Cl", "Cl", "Hf", "N", "N", "Hf", "Cl", "Cl", "Hf", "N", "N", "Hf", "Cl", "Cl", "Hf", "N", "N", "Hf", "Cl", "Cl", "Hf", "N", "N", "Hf", "Cl", "Cl", "Hf", "N", "N", "Hf", "Cl", "I", "Hf", "N", "N", "Hf", "I", "I", "Hf", "N", "N", "Hf", "I", "I", "Hf", "N", "N", "Hf", "I", "I", "Hf", "N", "N", "Hf", "I", "I", "Hf", "N", "N", "Hf", "I", "I", "Hf", "N", "N", "Hf", "I", "I", "Hf", "N", "N", "Hf", "I"], "cell": [[9.59339, 0.0, 0.0], [-4.796697, 8.30812, 0.0], [0.0, 0.0, 30.604208]], "positions": [[4.796695, 2.769373, 7.0], [6.167179, 1.186874, 8.801975], [4.111452, 0.791249, 9.250031], [6.167179, 1.186874, 10.960787], [4.111452, 0.791249, 11.408844], [4.796695, 2.769373, 13.210818], [4.111452, 6.329995, 7.0], [5.481936, 4.747497, 8.801975], [3.426209, 4.351872, 9.250031], [5.481936, 4.747497, 10.960787], [3.426209, 4.351872, 11.408844], [4.111452, 6.329995, 13.210818], [1.370484, 3.956247, 7.0], [2.740968, 2.373748, 8.801975], [0.685241, 1.978123, 9.250031], [2.740968, 2.373748, 10.960787], [0.685241, 1.978123, 11.408844], [1.370484, 3.956247, 13.210818], [8.222905, 1.582498, 7.0], [0.0, 0.0, 8.801975], [2.740966, 7.912495, 9.250031], [0.0, 0.0, 10.960787], [2.740966, 7.912495, 11.408844], [8.222905, 1.582498, 13.210818], [0.685241, 7.51687, 7.0], [2.055725, 5.934371, 8.801975], [-2e-06, 5.538746, 9.250031], [2.055725, 5.934371, 10.960787], [-2e-06, 5.538746, 11.408844], [0.685241, 7.51687, 13.210818], [-2.055727, 5.143121, 7.0], [-0.685243, 3.560623, 8.801975], [6.85242, 3.164998, 9.250031], [-0.685243, 3.560623, 10.960787], [6.85242, 3.164998, 11.408844], [-2.055727, 5.143121, 13.210818], [2.055727, 0.395624, 7.0], [-1.370486, 7.121245, 8.801975], [-3.426212, 6.72562, 9.250031], [-1.370486, 7.121245, 10.960787], [-3.426212, 6.72562, 11.408844], [2.055727, 0.395624, 13.210818], [0.309998, 5.708746, 23.604208], [1.680483, 7.291245, 21.410091], [2.365725, 5.313122, 21.01126], [1.680483, 7.291245, 19.277766], [2.365725, 5.313122, 18.878935], [0.309998, 5.708746, 16.684818], [3.050967, 3.334998, 23.604208], [4.421452, 4.917497, 21.410091], [5.106694, 2.939373, 21.01126], [4.421452, 4.917497, 19.277766], [5.106694, 2.939373, 18.878935], [3.050967, 3.334998, 16.684818], [5.791936, 0.961249, 23.604208], [7.162421, 2.543748, 21.410091], [7.847663, 0.565625, 21.01126], [7.162421, 2.543748, 19.277766], [7.847663, 0.565625, 18.878935], [5.791936, 0.961249, 16.684818], [6.477177, 4.521872, 23.604208], [-1.745728, 6.104371, 21.410091], [-1.060485, 4.126247, 21.01126], [-1.745728, 6.104371, 19.277766], [-1.060485, 4.126247, 18.878935], [6.477177, 4.521872, 16.684818], [-0.375243, 2.148124, 23.604208], [0.995241, 3.730623, 21.410091], [1.680484, 1.752499, 21.01126], [0.995241, 3.730623, 19.277766], [1.680484, 1.752499, 18.878935], [-0.375243, 2.148124, 16.684818], [-2.430971, 8.082495, 23.604208], [3.73621, 1.356874, 21.410091], [-0.375244, 7.68687, 21.01126], [3.73621, 1.356874, 19.277766], [-0.375244, 7.68687, 18.878935], [-2.430971, 8.082495, 16.684818], [3.736208, 6.89562, 23.604208], [0.31, 0.17, 21.410091], [5.791935, 6.499996, 21.01126], [0.31, 0.17, 19.277766], [5.791935, 6.499996, 18.878935], [3.736208, 6.89562, 16.684818]]}, "relaxed": {"symbols": ["Cl", "Hf", "N", "N", "Hf", "Cl", "Cl", "Hf", "N", "N", "Hf", "Cl", "Cl", "Hf", "N", "N", "Hf", "Cl", "Cl", "Hf", "N", "N", "Hf", "Cl", "Cl", "Hf", "N", "N", "Hf", "Cl", "Cl", "Hf", "N", "N", "Hf", "Cl", "Cl", "Hf", "N", "N", "Hf", "Cl", "I", "Hf", "N", "N", "Hf", "I", "I", "Hf", "N", "N", "Hf", "I", "I", "Hf", "N", "N", "Hf", "I", "I", "Hf", "N", "N", "Hf", "I", "I", "Hf", "N", "N", "Hf", "I", "I", "Hf", "N", "N", "Hf", "I", "I", "Hf", "N", "N", "Hf", "I"], "cell": [[9.59339, 0.0, 0.0], [-4.796697, 8.30812, 0.0], [0.0, 0.0, 30.709203]], "positions": [[4.796557, 2.769334, 7.00177], [6.167181, 1.187131, 8.778667], [4.11111, 0.790991, 9.206242], [6.165929, 1.187094, 10.909668], [4.111417, 0.791719, 11.337728], [4.798318, 2.769971, 13.125019], [4.112075, 6.328643, 7.0], [5.481701, 4.747345, 8.778739], [3.42585, 4.352524, 9.206264], [5.482888, 4.745764, 10.909425], [3.426592, 4.351982, 11.338022], [4.115428, 6.324039, 13.10619], [1.370988, 3.9542, 7.001188], [2.741004, 2.373742, 8.778812], [0.685017, 1.978131, 9.207026], [2.742097, 2.375206, 10.909687], [0.685671, 1.97834, 11.337557], [1.370175, 3.956754, 13.121682], [8.221311, 1.582746, 7.000005], [-0.000207, 0.000184, 8.779319], [2.740833, 7.912256, 9.207023], [-0.000822, 0.000224, 10.91001], [2.740229, 7.912934, 11.337351], [8.217769, 1.578566, 13.115989], [0.68675, 7.518389, 7.001108], [2.055491, 5.934312, 8.77911], [-0.00022, 5.538662, 9.206789], [2.055051, 5.934061, 10.910463], [-0.00025, 5.538711, 11.339046], [0.68369, 7.517338, 13.120833], [-2.057942, 5.143777, 7.001085], [-0.685325, 3.560791, 8.779093], [6.85285, 3.164815, 9.20618], [-0.685608, 3.560406, 10.910458], [6.852154, 3.164346, 11.338047], [-2.050033, 5.145841, 13.115598], [2.056555, 0.396812, 7.000009], [-1.370244, 7.121281, 8.779006], [-3.426111, 6.725841, 9.207243], [-1.369788, 7.121936, 10.909977], [-3.426288, 6.72518, 11.336185], [2.051435, 0.402308, 13.105915], [0.310109, 5.708693, 23.709107], [1.680463, 7.291303, 21.497899], [2.3659, 5.313541, 21.081513], [1.679433, 7.291846, 19.338412], [2.365441, 5.313472, 18.923326], [0.308859, 5.707642, 16.702555], [3.050752, 3.335105, 23.709074], [4.421368, 4.917352, 21.497755], [5.106281, 2.939217, 21.081222], [4.420979, 4.917339, 19.338399], [5.10658, 2.939627, 18.921883], [3.051564, 3.33491, 16.703888], [5.792012, 0.961107, 23.708829], [7.162275, 2.543663, 21.49766], [7.847975, 0.565491, 21.08166], [7.162563, 2.543844, 19.337636], [7.848028, 0.565634, 18.923204], [5.793198, 0.963037, 16.702557], [6.477248, 4.521901, 23.70877], [-1.745801, 6.104107, 21.49806], [-1.060359, 4.12564, 21.081229], [-1.744887, 6.10263, 19.33851], [-1.059905, 4.125984, 18.923066], [6.471874, 4.518988, 16.709704], [-0.375434, 2.148129, 23.709203], [0.99531, 3.730482, 21.49796], [1.680524, 1.752129, 21.081238], [0.996288, 3.73152, 19.33868], [1.680754, 1.752805, 18.92323], [-0.36942, 2.15052, 16.711564], [-2.431188, 8.082376, 23.709183], [3.736192, 1.356862, 21.497655], [-0.375729, 7.686409, 21.081209], [3.73678, 1.357417, 19.337772], [-0.375348, 7.686411, 18.923029], [-2.428233, 8.076117, 16.720687], [3.736119, 6.89566, 23.709168], [0.310075, 0.169875, 21.498121], [5.791922, 6.49973, 21.081598], [0.31095, 0.170283, 19.339285], [5.792263, 6.499751, 18.924466], [3.732651, 6.901587, 16.721128]]}}, "notes_on_the_results": {"warnings": ["One barrier is too near zero for this method to settle the type of alignment."]}, "run_times": ["r²SCAN+rVV10 relaxation of a free sheet in VASP, on 9×9 k-points, 2 runs (6 atoms): 476 to 499 s each on 16 vCPUs (AMD EPYC, Intel Xeon).", "r²SCAN and HSE06 bands of a free sheet in VASP, on 18×18 k-points (6 atoms): 1,221 s on 16 vCPUs (AMD EPYC).", "r²SCAN bands of a free sheet with spin–orbit coupling in VASP, on 36×36 k-points (6 atoms): 380 s on 16 vCPUs (AMD EPYC).", "r²SCAN and HSE06 bands of a free sheet in VASP, on 12×12 k-points (6 atoms): 1,284 s on 16 vCPUs (AMD EPYC).", "r²SCAN bands of a free sheet with spin–orbit coupling in VASP, on 24×24 k-points (6 atoms): 400 s on 16 vCPUs (AMD EPYC).", "r²SCAN+rVV10 search for the stack's spacing in VASP, on 3×3 k-points (84 atoms): 10,070 s on 16 vCPUs (AMD EPYC).", "r²SCAN+rVV10 relaxation of the stack in VASP, on 3×3 k-points (84 atoms): 4,164 s on 16 vCPUs (AMD EPYC).", "r²SCAN+rVV10 energy and dipole of the stack in VASP, on 3×3 k-points (84 atoms): 1,674 s on 16 vCPUs (AMD EPYC).", "r²SCAN+rVV10 energy and dipole of the stack's lower sheet in VASP, on 3×3 k-points (42 atoms): 1,095 s on 16 vCPUs (AMD EPYC).", "r²SCAN+rVV10 energy and dipole of the stack's upper sheet in VASP, on 3×3 k-points (42 atoms): 1,029 s on 16 vCPUs (AMD EPYC)."]}